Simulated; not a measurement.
{"formula": "Fe2MnAl", "space_group": "P4/mmm", "property": "magnetic moments under pressure", "method": {"name": "r²SCAN, from cells of slightly less and more volume with the shape and atoms relaxed, at 0 K", "program": "dft", "known_error": "In our tests of r²SCAN on three strongly magnetic metals, the net moment's fall with pressure was within 12% of the measured one in two of them, but three times too small in YFe₂, and in 29 crystals whose d ln m/d ln V was 1 or more, another meta-GGA found no magnetic order in half, and typically differed by a factor of two in the rest."}, "notes": ["The remaining notes are on the crystal's structure and ground state.", "r²SCAN puts the magnetic metals Cr, Fe and Co too low in energy beside many of their compounds, so one that has been made can seem unstable, most of all where that element is among its competing phases.", "r²SCAN can give a metal moments that are too large, or that the real one lacks, and can choose the wrong order."], "caution": "Some of these results are doubtful; see the notes after them.", "values": {"log_moment_slope_with_log_volume": 0.54, "hydrostatic_bulk_modulus_GPa": 151}, "structure": {"cell": {"a": 3.583, "c": 3.929}, "sites": [["Fe", "2e", 0, 0.5, 0.5], ["Mn", "1a", 0, 0, 0], ["Al", "1c", 0.5, 0.5, 0]], "relaxed_in": "r²SCAN", "starting_structure": "a calculated one from the Open Quantum Materials Database"}, "ground_state": {"method": "r²SCAN", "program": "dft", "energy_above_hull_meV_per_atom": 37, "magnetic_order": "ferromagnetic"}, "notes_on_the_results": {"notes": ["With 2% less and more volume (steps of 0.02 in ln V), and the shape and atoms relaxed, in the same magnetic order, the pressure changes by +3.19 and −2.85 GPa, which is a bulk modulus of 151 GPa. Each 1% of volume changes a by 0.36% and c by 0.28%.", "The integral of the spin density's size, which is 2.24 μB per atom, changes by −1.04% when squeezed and by +1.12% when stretched, so d ln m/d ln V is 0.54. The net moment changes by −0.054 and +0.064 μB per formula unit.", "Its elastic constants didn't settle whether the structure is mechanically stable, and these results are for it with its symmetry kept.", "The remaining notes are on the crystal's structure and ground state.", "Another structure of this formula, one from the Materials Project in space group F-43m, lies 23 meV per atom below the crystal."]}, "run_times": {"this_property": ["r²SCAN relaxation in a fixed cell, 7 runs (4 atoms, 4,056 k-points, spin-polarised, 1 step): 6 to 17 s each on 16 vCPUs, summing to 85 s."]}}